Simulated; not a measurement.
{"formula": "Ta5Mn24", "space_group": "I-43m", "property": "altermagnetism and spin splitting", "method": {"name": "r²SCAN", "program": "The DFT code and BoltzTraP2 26.3.1", "known_error": "Its classing of a given order agreed with a second analysis for all 137 antiferromagnets in our tests, and r²SCAN overstated the largest splitting by 40% in the one metal that we set against photoemission (Yang et al., arXiv:2405.12575)."}, "notes": ["The remaining notes are on the crystal's structure and ground state.", "r²SCAN can give a metal moments that are too large, or that the real one lacks, and can choose the wrong order.", "r²SCAN's large moments on Mn made several metals' volumes over 5% too large in our tests."], "caution": "The crystal's structure or ground state is in some doubt; see the notes after the results.", "values": {"is_altermagnet": true, "largest_spin_moment_within_a_sphere_μB": 3.36, "wave_type": "d", "mean_splitting_in_the_top_1_eV_of_filled_states_eV": 0.03, "mean_splitting_in_the_bottom_1_eV_of_empty_states_eV": 0.029, "largest_splitting_in_those_filled_states_eV": 0.265, "largest_spin_polarisation_of_a_current_percent": 25, "is_clearly_below_other_sorts_of_order": null, "best_other_order_less_best_altermagnet_meV_per_magnetic_atom": 23}, "structure": {"cell": {"a": 9.361}, "sites": [["Ta", "2a", 0, 0, 0], ["Ta", "8c", 0.1821, 0.1821, 0.1821], ["Mn", "24g", 0.0907, 0.0907, 0.7199], ["Mn", "24g", 0.1414, 0.1414, 0.4691]], "relaxed_in": "r²SCAN", "starting_structure": "a calculated one from the Alexandria database"}, "ground_state": {"method": "r²SCAN", "program": "dft", "energy_above_hull_meV_per_atom": 57, "magnetic_order": "antiferromagnetic"}, "notes_on_the_results": {"notes": ["In the calculated order, spins are opposed in 2/3 of the Mn1–Mn1 pairs at 2.40 Å and in all of the Mn1–Mn2 pairs at 2.44 Å. An element's sites are numbered as they come in the structure. The real crystal's pattern can be another.", "It is an altermagnet, of d-wave type. No translation or inversion takes one spin's atoms to the other's, but a fourfold rotoinversion does. So the two spins' bands are split, with a sign that changes across two surfaces through Γ. Of the orders that were searched, the best that isn't an altermagnet lies 23 meV per Mn higher. That compares the best order of each sort on the structure and k-points of the search's rougher runs, and so leaves out what each gains by relaxing. An order that alternates from cell to cell is no altermagnet. For each of the 3 distinct ways to double the cell, the one that is most like this order was also run, with no atom moved from this order's own relaxed structure. The lowest of those, which alternates across the (110) planes, lies 28 meV per Mn higher. The energy that is given for the best other order counts the lowest of the doubled cells too.", "The splittings leave out spin–orbit coupling, and are between each band and the same band of the other spin at its k-point. A mean splitting is over a mesh of 251 k-points that is skewed to keep off the planes where symmetry allows no splitting. The largest splitting found in the top 1 eV of the filled states is 0.27 eV, between −1.21 and −0.95 eV from the Fermi level, at a point near k = (0.54, 0.45, 0.16). Bands are paired in order of energy, which understates a splitting where they cross. By BoltzTraP2, at 300 K and with one relaxation time for both spins, a current is polarised by up to 25%, one way along [1 1 0] and the other way along [1 −1 0]. Here k is in the reciprocal axes of the conventional cell.", "The remaining notes are on the crystal's structure and ground state.", "In its magnetic order, a distortion strains the crystal by up to 0.5% and shifts atoms by up to 0.06 Å, which is averaged out in the structure that is given."]}, "run_times": {"this_property": ["r²SCAN single point with band energies (29 atoms, 6×6×6 k-mesh, bands at 125 k-points, spin-polarised): 7.0 min on 16 vCPUs (Intel Xeon).", "BoltzTraP2, band interpolation and Boltzmann transport for one spin (29 atoms, 19 bands, 95 irreducible k-points): 2 s on 16 vCPUs (AMD EPYC).", "r²SCAN single point, 4 runs (spin-polarised): from 35 s (29 atoms, 128 k-points) to 4.3 min (58 atoms, 64 k-points) on 16 vCPUs, summing to 8.9 min.", "Together these used 4.3 vCPU-hours."]}}